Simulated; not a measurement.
{"property": "core-level binding energies and their shifts (XPS)", "surface": "α-cristobalite SiO₂(101) with 4.9 single silanols per nm²", "species": "GaCl3 (gallium trichloride), adsorbed whole. Its Ga is bonded to 1 O of the surface. It accepts 2 hydrogen bonds.", "structure_from": "r²SCAN+rVV10 in our DFT code relaxed it, after a search with a learned potential. It's the lowest structure found in which the adsorbate stays whole, and its reactions, which may lead lower, weren't searched for. In that functional it lies at -1.30 eV from the clean slab and the free adsorbate.", "series": ["Core levels after adsorption of compounds of Ga on α-cristobalite SiO₂(101) with 4.9 single silanols per nm², changing the ligands", "Core levels after adsorption of the compounds MCl3 on α-cristobalite SiO₂(101) with 4.9 single silanols per nm², changing the central atom M", "Core levels after adsorption of GaCl3 on hydroxylated crystalline oxides, changing the oxide", "Core levels after adsorption of GaCl3 on hydroxylated SiO₂, changing its form and face", "Core levels after adsorption of GaCl3 on the metals, nitrides and oxides that meet in selective deposition, changing the surface"], "slab": "The slab was cut from the bulk crystal, with two sheets of tetrahedra. Its lowest layers are held at the bulk's places, and their cut bonds are capped with H. Its top was annealed with the learned potential PET-MAD-S 1.6, and r²SCAN+rVV10 then chose among several forms. Here its cell has 64 O, 32 Si, 16 H, Ga and 3 Cl in all, on 1.63 nm², which makes 0.61 of the added species per nm².", "definition": "A binding energy is the energy that takes one electron out of that atom's core shell, with the other electrons relaxed and the nuclei held, as in the main line of an X-ray photoelectron spectrum (XPS). It counts from the clean face's vacuum level, with the substrate's own lines held where they are on the clean face, as spectra are aligned in practice. A measured spectrum counts from the sample's Fermi level, and so lies several eV lower, so it's the distances between the lines here, the substrate's included, that compare with one. A shift is this line less the other, so that a positive one is a higher binding energy. Its initial-state part is the change in the depth of the shell's Kohn–Sham level without a hole, and its final-state part is the rest, which is negative where the hole is better screened. Satellites, multiplets and vibrations are left out.", "method": "Plane-wave PAW DFT in VASP 6.6.1, in r²SCAN, HSE06 and PBEsol, all on that one structure, with a cutoff of 450 eV, real-space projectors, Gaussian smearing of 0.05 eV, the Γ point, and the Coulomb kernel cut off across the vacuum. The PAW files are O, Si_GW, H, Ga_d and Cl_GW. Each energy is the difference of two self-consistent total energies, with and without the hole (ΔSCF). The hole is spherical and has no spin, and the rest of the core is frozen. The runs have no spin. The electron leaves the slab. Our own classical correction turns the thin slab, with a hole in every cell, into a thick solid with one hole. It treats the hole as a charge in a layered dielectric (after Komsa and Pasquarello, Phys. Rev. Lett. 110, 095505, 2013), whose permittivity is the slab's own answer to a field in r²SCAN. With a hole the bands' fillings are held, with few or no empty bands, so VASP's warnings of too few bands and of their order are expected. The energy is minimised until a step gains under 3 meV, or for at most 16 steps (twice, if those still gain over 30), in PBEsol from the ground state's orbitals, and then in each other functional from the last one's. That aims at the state which grows out of the ground state, though where the hole pulls an empty level down, electrons can drift into it. Charges are Bader's, from critic2, and count the hole's own. They're only a rough guide to a shift, since a hole makes its atom's basin swell, and the border between two atoms of one element moves easily. So a species' gain of Bader electrons overstates what the hole draws from the slab, most of all where its atom is bonded to the surface. A bond here is a distance within about 0.4 Å of the sum of two covalent radii.", "scale": "The calculation gives only differences, so each functional is made to match one measured line of each element, which no shift depends on: Ga 2p3/2 at 1116.4 eV from the Fermi level in gallium (as given by the X-Ray Data Booklet), with HSE06 made to match r²SCAN on GaMe3 gas instead; Cl 2p3/2 at 207.39 eV in HCl gas (as given by Beach, 1985); O 1s at 539.9 eV in H2O gas (as given by Ozaki et al., 2016); Si 2p3/2 at 107.1 eV in SiH4 gas (our estimate from the 107.3 eV that Ozaki et al., 2016 give for Si 2p, which we take for the doublet's centre). ", "known_errors": "Our lab check was on OH, water and small molecules on oxides, half of them on TiO₂. r²SCAN missed 14 measured shifts between two lines of one element in one sample by 0.30 eV on average, or 11% of their mean size (HSE06 by 0.31 eV and PBEsol by 0.29 eV), and by 1.1 at most, and had the right sign in 14 of the 14 of 0.2 eV or more. It missed 4 distances between lines of unlike elements by 0.34 eV on average, or 0.16% (HSE06 by 0.26 eV and PBEsol by 0.53 eV), and by 0.5 at most. That met our own marks. It had no case like this one, with such a species on this sort of substrate, so these values' errors may be larger. The scale of Ga is set in a metallic crystal, and carries over to other materials less well. On such scales r²SCAN's binding energies of gases were off from measurements by -0.1 to +0.1 eV for Sn, -1.2 to -0.3 eV for Ti, -1.1 to -0.3 eV for Cr, +0.3 to +0.4 eV for Fe and +0.2 to +0.9 eV for Co (at most 0.3%), and no other element was tested. A distance between such a line and another element's has that error too, and shifts between like compounds should be surer. On the molecules by which we chose the PAW files, r²SCAN's shifts differed on average from those of all-electron PySCF, whose whole core relaxes, by 0.04 eV for Ga (2%; 4 molecules; 0.29 eV in the final-state part alone), 0.09 eV for Cl (3%; 7 molecules; 0.03 eV in the final-state part alone), 0.03 eV for O (2%; 8 molecules; 0.05 eV in the final-state part alone) and 0.18 eV for Si (7%; 6 molecules; 0.11 eV in the final-state part alone). In tests on a few insulators and semiconductors, a line moved by 0.03 eV on average and 0.16 at most with the holes twice as far apart, at the same coverage (21 holes, in PBEsol); by 0.03 eV on average and 0.10 at most with a thicker slab (9 holes, in PBEsol); by 0.01 eV on average and 0.08 at most with a finer k-mesh (15 holes, in PBEsol); by 0.03 eV on average and 0.13 at most with a cutoff of 600 eV and exact projectors (9 holes, in r²SCAN). Between our thin slabs of one compound, the distance of the substrate's own lines from each other varies by up to about 0.4 eV (0.7 in SrTiO₃). No shift of a surface species from a free molecule was checked against measurements, and such a one also has the error of the face's vacuum level. The lines are for this coverage, and include the field of the species in the other cells. In three PBEsol tests outside metals, a quarter of the coverage moved a line by 0.14 to 0.37 eV, or 14 to 27% of the species' change to the vacuum level. A line also depends on its structure: bonds 0.02 Å shorter moved one molecule's Hf 4f by 0.22 eV.", "substrate": {"about": "Its own lines are of a hole on one atom near the clean slab's middle, which is only 4 Å under its outermost atoms, moved by their initial-state shifts to the mean of that element's atoms there.", "binding_energy_eV": {"Si 2p3/2": {"r²SCAN": 108.64, "HSE06": 108.69, "PBEsol": 108.4}, "O 1s": {"r²SCAN": 537.97, "HSE06": 537.95, "PBEsol": 537.94}}, "electronic_permittivity_in_the_slab's_middle_in_r²SCAN": 2.2, "change_of_the_vacuum_level_from_the_clean_face's_in_r²SCAN_eV": 0.45}, "lines": [{"line": "Ga 2p3/2", "atom": "Ga1", "which_is": "Ga in GaCl3, bonded to 3 Cl, and to O of the surface", "atoms_like_it_with_itself": 1, "bond_lengths_ang": {"Cl": [2.12, 2.15, 2.16], "surface O": [2.0]}, "height_over_the_clean_face's_outermost_heavy_atom_ang": 1.8, "binding_energy_eV": {"r²SCAN": 1124.6, "HSE06": 1124.68, "PBEsol": 1124.34}, "in_r²SCAN": {"bader_charge_without_and_with_the_hole_e": [1.67, 1.99], "species'_gain_of_bader_electrons_with_the_hole": 0.12, "correction_for_the_hole's_images_already_included_eV": 2.26}}, {"line": "Cl 2p3/2", "atom": "Cl2", "which_is": "Cl in GaCl3, bonded to Ga", "atoms_like_it_with_itself": 3, "bond_lengths_ang": {"Ga": [2.16]}, "hydrogen_bonds": ["accepted from O, 2.26 Å from the H"], "height_over_the_clean_face's_outermost_heavy_atom_ang": 2.2, "binding_energy_eV": {"r²SCAN": 205.05, "HSE06": 205.05, "PBEsol": 205.06}, "in_r²SCAN": {"bader_charge_without_and_with_the_hole_e": [-0.58, 0.12], "species'_gain_of_bader_electrons_with_the_hole": 0.1, "range_of_the_like_atoms'_initial-state_shifts_from_this_one_eV": [-0.34, 0.01], "correction_for_the_hole's_images_already_included_eV": 2.27}}, {"line": "O 1s", "atom": "O3", "which_is": "surface O bonded to H and Si, and to Ga of the species", "atoms_like_it_with_itself": 1, "bond_lengths_ang": {"H": [0.98], "Si": [1.68], "species Ga": [2.0]}, "hydrogen_bonds": ["donated to O, 2.04 Å from the H"], "height_over_the_clean_face's_outermost_heavy_atom_ang": -0.1, "binding_energy_eV": {"r²SCAN": 539.66, "HSE06": 539.66, "PBEsol": 539.54}, "shifts": [{"from": "the substrate's own line", "eV": {"r²SCAN": 1.69, "HSE06": 1.71, "PBEsol": 1.6}, "initial-state_part_in_r²SCAN_eV": 1.65, "final-state_part_in_r²SCAN_eV": 0.04}], "in_r²SCAN": {"bader_charge_without_and_with_the_hole_e": [-1.47, -0.91], "correction_for_the_hole's_images_already_included_eV": 2.09}}], "agreement_of_the_functionals": {"shifts_whose_sign_they_agree_on": 1, "shifts_whose_sign_they_disagree_on": 0, "their_mean_span": "0.12 eV, or 7% of the shifts' mean size"}, "clean_face's_top_atoms'_binding_energies_in_r²SCAN_eV": ["O bonded to H and Si, 0.3 Å deep: 538.52", "O bonded to 2 Si, 1.3 Å deep: 538.13", "O bonded to 2 Si, 1.9 Å deep: 538.04", "O bonded to 2 Si, 2.9 Å deep: 537.98"], "structure": {"about": "In Å, with z along the outward normal. The atoms with lines are numbered, and the rest of the species and the slab's nearest atoms follow.", "cell_ang": [[12.857, 0.0, 0.0], [-2.052, 12.692, 0.0], [0.0, 0.0, 22.0]], "atoms": ["Ga1 0.00 0.00 0.00", "Cl2 -1.56 -1.43 0.42", "O3 0.45 -0.51 -1.88", "Cl 1.82 -0.31 1.04", "Cl -0.63 2.03 -0.30", "H 0.49 -1.49 -1.99", "Si 0.63 0.37 -3.30", "H -2.85 -0.93 -1.38", "H -2.80 2.45 -1.27", "O 0.81 -0.77 -4.42", "O -0.72 1.19 -3.57", "O 1.88 1.36 -3.16", "O 0.73 -3.51 -2.23", "O -3.15 -0.48 -2.17", "H 1.58 -3.62 -1.79", "O -3.47 2.97 -1.73", "O 2.99 -1.92 -3.59", "Si 1.86 -1.96 -4.74"]}, "run_times": ["the ground state of a slab in VASP, in PBEsol and then r²SCAN and then HSE06, with its answer to a field (116 atoms): 1,780 s on 16 vCPUs (AMD EPYC).", "a core hole of a slab in VASP, in PBEsol and then r²SCAN and then HSE06, 3 runs (116 atoms): 650 to 851 s each on 16 vCPUs (AMD EPYC)."]}